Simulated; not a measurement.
{"formula": "BiPdTe", "space_group": "Pmn2_1", "property": "Bader charges", "method": {"name": "r²SCAN+rVV10, with Bader's analysis of the density", "program": "our DFT code", "known_error": "In our tests on over 100 crystals, our DFT code's and VASP's mean charges of an element differed by 0.01 e in the median, and by about 0.3 e at most, in perchlorates, where our DFT code's match a calculation with all the electrons."}, "notes": ["A Bader charge is not an oxidation state: in a salt it's usually smaller, and in an alloy it also counts how the atoms share the space.", "Our own script averages the atoms' charges, and gives any maximum of the density on a bond between two like atoms of a non-metal or metalloid to those atoms.", "Electrons between the atoms, as in an electride, count as an atom's unless the density has a maximum there.", "The values leave out spin–orbit coupling."], "structure": {"cell": {"a": 4.22, "b": 5.5, "c": 6.698}, "sites": [["Bi", "2a", 0, 0.026, 0], ["Pd", "2a", 0, 0.2597, 0.3652], ["Te", "2a", 0, 0.4631, 0.7324]], "relaxed_in": "r²SCAN+rVV10", "starting_structure": "a calculated one from the Alexandria database"}, "values": {"mean_charges_e": {"Bi": 0.51, "Pd": -0.35, "Te": -0.16}, "mean_basin_volumes_Å3": {"Bi": 27.6, "Pd": 19.9, "Te": 30.2}}, "ground_state": {"method": "r²SCAN+rVV10", "program": "our DFT code", "energy_above_hull_meV_per_atom": 19, "magnetic_order": "none"}, "notes_on_the_results": {"notes": ["The remaining notes are on the crystal's structure and ground state.", "The crystal lies 19 meV per atom above another structure of this formula, one from the Materials Project in space group P2_13."]}, "run_times": {"this_property": ["Our DFT code, r²SCAN+rVV10 single point with Bader charges (6 atoms, 588 k-points): 39 s on 4 vCPUs (AMD EPYC)."]}}